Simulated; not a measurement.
{"formula": "LuCoSn", "space_group": "Pnma", "property": "orbital make-up of the electronic states", "method": {"name": "r²SCAN, with Löwdin's projections of the states", "program": "our DFT code", "known_error": "In our tests on 61 crystals, our DFT code and VASP agreed within 0.05 eV on a centre and 1 point on a share nine times in ten, but another choice of orbitals often changes a share by 10 to 60% of itself, and typically moves a centre by 0.1 eV, or by 0.3 for an early metal's d and 0.7 for a metal's p."}, "notes": ["Our DFT code projects the states on free atoms' orbitals, made orthogonal by Löwdin's method, and our own script averages over energy, so counts and shares are approximate.", "A shell's centre is the mean energy of the middle 80% of its filled states, over all its element's atoms, and its marks are the means around their 10% and 90% points. Its count includes its share of the bonds, so a formally empty shell has one too.", "Energies are from the Fermi level, and states are counted down to −12 eV, or −17 for Lu 5d, Sn 5s and Sn 5p. A shell may have gaps between its marks, so its centre is a mean and needn't be a level. Weight in a distant band can pull a mark far out, and the centre too.", "Densities of states are of both spins, and are converged to about 5%, except beside narrow peaks and in dips. Those at the Fermi level are averaged over about 0.1 eV, so beside a steep edge they take in its tail.", "The rest of the states lies in shells that aren't named, such as most elements' outer s, or in no orbital, as between the atoms. Most metals' empty p shells aren't projected on, so their neighbours' counts and shares take in part of that weight.", "The d shell of Lu is wide enough to take in part of the neighbours' states, so its weight in the filled states and at the Fermi level can be too high.", "r²SCAN puts Lu's filled 4f levels too high, so their centre is too shallow.", "These states are calculated without spin–orbit coupling, which would split Lu 4f and Sn 5p.", "The remaining notes are on the crystal's structure and ground state.", "r²SCAN puts the magnetic metals Cr, Fe and Co too low in energy beside many of their compounds, so one that has been made can seem unstable, most of all where that element is among its competing phases.", "A non-collinear magnetic order, of which none was calculated, may be lower.", "r²SCAN can give a metal moments that are too large, or that the real one lacks, and can choose the wrong order."], "values": {"filled_shells": {"Lu 5d": {"electrons_per_atom": 2.3, "centre_eV": -2.47, "lower_mark_eV": -7.1, "upper_mark_eV": -0.4}, "Lu 4f": {"electrons_per_atom": 14.0, "centre_eV": -4.93, "lower_mark_eV": -5.0, "upper_mark_eV": -4.9}, "Co 3d": {"electrons_per_atom": 7.8, "centre_eV": -2.08, "lower_mark_eV": -3.5, "upper_mark_eV": -0.8}, "Sn 5s": {"electrons_per_atom": 1.3, "centre_eV": -8.09, "lower_mark_eV": -9.3, "upper_mark_eV": -4.8}, "Sn 5p": {"electrons_per_atom": 3.2, "centre_eV": -2.92, "lower_mark_eV": -5.0, "upper_mark_eV": -0.9}}, "states_at_the_fermi_level_per_eV_per_atom": 0.57, "mean_states_per_eV_per_atom_in_ranges_from_the_fermi_level": {"−1.5 to 0 eV": 0.97, "−0.3 to 0 eV": 0.54, "0 to 0.3 eV": 0.56, "0 to 1.5 eV": 0.55}, "shares_at_the_fermi_level_percent": {"Co 3d": 48, "Lu 5d": 32, "Sn 5p": 12, "Sn 5s": 1, "the rest": 7}, "states_at_the_fermi_level_per_eV_per_atom_of_its_element": {"Lu 5d": 0.55, "Lu 4f": 0.002, "Co 3d": 0.82, "Sn 5s": 0.012, "Sn 5p": 0.2}}, "structure": {"cell": {"a": 7.114, "b": 4.528, "c": 7.39}, "sites": [["Lu", "4c", 0.0216, 0.25, 0.2153], ["Co", "4c", 0.341, 0.25, 0.9352], ["Sn", "4c", 0.2137, 0.25, 0.6023]], "relaxed_in": "r²SCAN", "starting_structure": "a calculated one from the Materials Project"}, "ground_state": {"method": "r²SCAN", "program": "our DFT code", "energy_above_hull_meV_per_atom": 5, "magnetic_order": "antiferromagnetic"}, "notes_on_the_results": {"notes": ["Within 1.5 eV of the Fermi level the density of states, per eV and atom and averaged over about 0.1 eV, is highest (1.85) at −1.10 eV. It stays above half of that from −1.43 to −0.78 eV. Within 1.5 eV of the Fermi level it is lowest (0.27) at +0.45 eV."]}, "run_times": {"this_property": ["Our DFT code, r²SCAN single point with density of states (12 atoms, 200 k-points, 1,215-point k-mesh for the density of states, spin-polarised): 3.2 min on 16 vCPUs (AMD EPYC)."]}}